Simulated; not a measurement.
{"material": "amorphous Al₀.₉Si₀.₁N₁.₀₃ on InAlAs₂", "family": "amorphous insulators on silicon, germanium and other cubic channels", "design": {"channel": "InAlAs2", "host": "Al", "guest": "Si", "share": 0.1, "nitrogen": 1}, "what": "one periodic stack of amorphous Al₀.₉Si₀.₁N₁.₀₃ and InAlAs₂(001), with two interfaces", "formula": "Al110In24As40N106Si9", "method": "A stack is periodic, with two abrupt interfaces on InAlAs₂(001), and has no native oxide, interlayer, hydrogen or fixed charge. Both of the channel's faces end in Al and In. The insulator has just enough extra anions to take the electrons of the faces' cut bonds. The channel is an unstrained, ordered cell of eight atoms, and not a random alloy. The insulator was melted and quenched between the faces by the learned potential PET-MAD, with every mass set to 25 u, under restraints that keep the channel whole, its back bonds free of anions, the anions apart and the film unpolarised. Then r²SCAN relaxed it for up to about eight steps at one k-point, with the channel's inner planes held, and lined up the two sides by the potentials at their atoms. The insulator's edges are medians over 6 cells of the glass alone, which PET-MAD quenched and r²SCAN relaxed. They are from PBE0 with 1/ε∞ of exact exchange, in one snapshot of PET-MAD's zero-point and 300 K vibrations. The channel's edges are HSE06's at r²SCAN's lattice, with the valence edge raised as spin–orbit coupling raises r²SCAN's. The code is our DFT code, but for the channel's lattice and spin–orbit shift and the glass's ε∞, which are VASP's.", "check_against_measurements": {"summary": "This method failed its check, against internal photoemission from one group on 12 channels and photoemission from seven groups on silicon. Between channels, a change in the insulator's conduction edge over the channel's valence edge was 0.68 eV off (root mean square), where 0.5 was allowed and predicting no change gives 0.70. A change of insulator was 0.69 eV off for electrons, against 0.64, and 0.87 for holes, against 0.92. Without silica, both were about twice as far off as predicting no change. Against internal photoemission, the conduction edges of insulators other than silica lay 0.5 eV too low on silicon, on average, and 0.5 eV too high on germanium. Barriers for holes were 0.7 eV too high on average, and Al₂O₃'s and HfO₂'s on silicon 0.9 to 2.3 eV too high. Nine of the alloy channels weren't compared, SiGe among them. The channel's gap, which the barrier for electrons subtracts, is unchecked, as are the density, the permittivity and the bonds.", "properties": {}}, "caveats": ["The potential feels no long-range field, and it sets where the ions near the interface end up, and so the interface's dipole. Melting eight pairs again in r²SCAN moved their mean barriers by up to 0.7 eV, and the standard errors leave that out.", "A stack has a gap if r²SCAN gives it over 0.3 eV at its one k-point. The others are averaged in, and the mean is unsound if they are the majority.", "By our own rule, a cell is partly crystallised if its cations' strongest Bragg peak is over half a perfect crystal's. Glassy ones have 0.15 to 0.4 of it, and some lie between.", "The hybrid's gaps of these glasses can miss those of real films by about 2 eV either way. Silica's is 9.9 eV against a measured 8.9 (Afanas'ev and Stesmans, 2000)."], "this_stack": {"electron_barrier_ev": 0.267, "hole_barrier_ev": 2.107, "r2scan_gap_at_one_k_point_ev": 1.478}, "mean_of_all_stacks": {"electron_barrier_ev": 0.918, "hole_barrier_ev": 1.457, "percent_with_a_gap": 90.0}, "partly_crystallised": false, "strongest_bragg_peak_of_the_cations": 0.13, "mean_atom_of_the_channel_faces": {"bonds_to_insulator_anions": 1.938, "bonds_to_insulator_cations": 0.5, "bonds_along_the_face": 0.0, "share_with_under_four_bonds": 0.062}, "largest_force_left_ev_angstrom": 0.041, "quench_ps": 13.8, "structure_from_learned_potential": {"lattice_angstrom": [[11.771, 0.0, 0.0], [0.0, 11.771, 0.0], [0.0, 0.0, 34.501]], "sites_fractional": [["Al", 0.9777, 0.9507, 0.4374], ["In", 0.2817, 0.2742, 0.4364], ["Al", 0.0056, 0.4858, 0.4309], ["In", 0.2749, 0.7852, 0.4163], ["Al", 0.4863, 0.9943, 0.4393], ["In", 0.7815, 0.278, 0.4254], ["Al", 0.5168, 0.5597, 0.4254], ["In", 0.7565, 0.742, 0.4255], ["As", 0.1273, 0.3689, 0.387], ["As", 0.3896, 0.1269, 0.3898], ["As", 0.103, 0.8812, 0.3832], ["As", 0.3923, 0.6418, 0.375], ["As", 0.6096, 0.388, 0.3878], ["As", 0.8897, 0.1178, 0.388], ["As", 0.6224, 0.8877, 0.3883], ["As", 0.8909, 0.6132, 0.3844], ["Al", 0.0042, 0.2453, 0.3442], ["In", 0.2512, 0.0094, 0.343], ["Al", 0.998, 0.7461, 0.3415], ["In", 0.2497, 0.4989, 0.3417], ["Al", 0.5012, 0.2541, 0.3439], ["In", 0.7532, 0.0061, 0.3424], ["Al", 0.5151, 0.7663, 0.3398], ["In", 0.748, 0.4993, 0.3412], ["As", 0.1142, 0.125, 0.2985], ["As", 0.3858, 0.375, 0.2985], ["As", 0.1142, 0.625, 0.2985], ["As", 0.3858, 0.875, 0.2985], ["As", 0.6142, 0.125, 0.2985], ["As", 0.8858, 0.375, 0.2985], ["As", 0.6142, 0.625, 0.2985], ["As", 0.8858, 0.875, 0.2985], ["Al", 0.0, 0.0, 0.2559], ["In", 0.25, 0.25, 0.2559], ["Al", 0.0, 0.5, 0.2559], ["In", 0.25, 0.75, 0.2559], ["Al", 0.5, 0.0, 0.2559], ["In", 0.75, 0.25, 0.2559], ["Al", 0.5, 0.5, 0.2559], ["In", 0.75, 0.75, 0.2559], ["As", 0.1142, 0.375, 0.2132], ["As", 0.3858, 0.125, 0.2132], ["As", 0.1142, 0.875, 0.2132], ["As", 0.3858, 0.625, 0.2132], ["As", 0.6142, 0.375, 0.2132], ["As", 0.8858, 0.125, 0.2132], ["As", 0.6142, 0.875, 0.2132], ["As", 0.8858, 0.625, 0.2132], ["Al", 0.0, 0.25, 0.1706], ["In", 0.25, 0.0, 0.1706], ["Al", 0.0, 0.75, 0.1706], ["In", 0.25, 0.5, 0.1706], ["Al", 0.5, 0.25, 0.1706], ["In", 0.75, 0.0, 0.1706], ["Al", 0.5, 0.75, 0.1706], ["In", 0.75, 0.5, 0.1706], ["As", 0.1142, 0.125, 0.1279], ["As", 0.3858, 0.375, 0.1279], ["As", 0.1142, 0.625, 0.1279], ["As", 0.3858, 0.875, 0.1279], ["As", 0.6142, 0.125, 0.1279], ["As", 0.8858, 0.375, 0.1279], ["As", 0.6142, 0.625, 0.1279], ["As", 0.8858, 0.875, 0.1279], ["Al", 0.0016, 0.9975, 0.0858], ["In", 0.2578, 0.2483, 0.0842], ["Al", 0.9965, 0.5, 0.0829], ["In", 0.2623, 0.7409, 0.0834], ["Al", 0.4916, 0.0062, 0.0854], ["In", 0.7604, 0.2428, 0.0849], ["Al", 0.495, 0.5029, 0.0863], ["In", 0.7585, 0.7462, 0.0827], ["As", 0.1067, 0.3602, 0.0422], ["As", 0.4081, 0.1465, 0.0375], ["As", 0.1309, 0.8855, 0.0449], ["As", 0.3848, 0.6048, 0.0381], ["As", 0.6403, 0.4028, 0.0497], ["As", 0.8867, 0.1088, 0.0399], ["As", 0.6105, 0.8797, 0.047], ["As", 0.9024, 0.6324, 0.034], ["Al", 0.0056, 0.2248, 0.9949], ["In", 0.2325, 0.0522, 0.0067], ["Al", 0.0462, 0.7652, 0.9946], ["In", 0.1821, 0.5118, 0.9948], ["Al", 0.6118, 0.2957, 0.993], ["In", 0.7145, 0.0179, 0.9994], ["Al", 0.5186, 0.741, 0.0041], ["In", 0.73, 0.5384, 0.9928], ["Al", 0.7873, 0.9476, 0.735], ["N", 0.8943, 0.4298, 0.8917], ["Al", 0.8948, 0.0808, 0.6604], ["Al", 0.7886, 0.7417, 0.7211], ["N", 0.5552, 0.95, 0.7929], ["N", 0.5123, 0.2195, 0.7874], ["N", 0.9175, 0.1638, 0.8293], ["Al", 0.8092, 0.2061, 0.7914], ["Al", 0.044, 0.8376, 0.769], ["Al", 0.2418, 0.6072, 0.4783], ["Al", 0.4441, 0.1462, 0.676], ["Al", 0.7639, 0.6936, 0.5844], ["Al", 0.051, 0.7157, 0.4757], ["N", 0.1371, 0.5673, 0.5922], ["N", 0.9197, 0.2374, 0.5239], ["N", 0.2975, 0.071, 0.6905], ["N", 0.7817, 0.599, 0.7454], ["Si", 0.0727, 0.8988, 0.6523], ["N", 0.1009, 0.1177, 0.966], ["N", 0.9368, 0.3638, 0.6126], ["N", 0.858, 0.94, 0.5351], ["Al", 0.075, 0.7245, 0.5738], ["Al", 0.4812, 0.7273, 0.4743], ["N", 0.024, 0.0505, 0.4722], ["Al", 0.3278, 0.753, 0.8599], ["N", 0.6658, 0.835, 0.7295], ["N", 0.4333, 0.7896, 0.9619], ["N", 0.0774, 0.9707, 0.8094], ["N", 0.2161, 0.0956, 0.6075], ["N", 0.5159, 0.6576, 0.7635], ["N", 0.6676, 0.9506, 0.9441], ["N", 0.2016, 0.7662, 0.4761], ["Si", 0.3666, 0.1779, 0.8009], ["N", 0.0654, 0.1643, 0.7468], ["N", 0.6348, 0.6817, 0.9713], ["Al", 0.7628, 0.4309, 0.7816], ["N", 0.421, 0.6468, 0.8445], ["Al", 0.2887, 0.75, 0.9524], ["N", 0.8061, 0.2114, 0.668], ["Al", 0.5473, 0.2451, 0.4777], ["N", 0.4277, 0.2004, 0.5601], ["Al", 0.3197, 0.2829, 0.5255], ["N", 0.709, 0.7989, 0.8111], ["N", 0.4302, 0.0263, 0.9152], ["Al", 0.3682, 0.3734, 0.6735], ["Al", 0.2768, 0.3769, 0.7533], ["Si", 0.9989, 0.3792, 0.9241], ["Al", 0.5439, 0.8833, 0.6985], ["N", 0.1951, 0.8222, 0.5711], ["Al", 0.7653, 0.3107, 0.7085], ["N", 0.2854, 0.5386, 0.5276], ["Al", 0.8688, 0.5479, 0.6982], ["Al", 0.8209, 0.7013, 0.7912], ["Al", 0.9242, 0.5614, 0.5416], ["Al", 0.2816, 0.9999, 0.6434], ["Al", 0.027, 0.1134, 0.7943], ["Al", 0.6742, 0.118, 0.6776], ["N", 0.3127, 0.8941, 0.8383], ["Al", 0.1352, 0.6285, 0.9179], ["N", 0.1152, 0.4752, 0.935], ["N", 0.0814, 0.2765, 0.9015], ["Al", 0.3769, 0.9923, 0.7288], ["N", 0.5565, 0.2587, 0.8905], ["N", 0.6195, 0.6511, 0.4586], ["Al", 0.0233, 0.652, 0.832], ["Al", 0.8973, 0.9288, 0.5901], ["Al", 0.2132, 0.9786, 0.5641], ["N", 0.3812, 0.6604, 0.6082], ["N", 0.1049, 0.7037, 0.7917], ["N", 0.6571, 0.3425, 0.6008], ["Al", 0.5119, 0.9058, 0.9304], ["Al", 0.3141, 0.8539, 0.4961], ["Al", 0.2879, 0.7952, 0.6122], ["N", 0.9287, 0.3207, 0.9636], ["N", 0.2715, 0.2814, 0.7962], ["N", 0.4063, 0.2649, 0.6394], ["Si", 0.1771, 0.4687, 0.5543], ["N", 0.5447, 0.6085, 0.6845], ["N", 0.9975, 0.8231, 0.6196], ["Al", 0.9331, 0.6937, 0.6415], ["N", 0.4261, 0.7624, 0.5252], ["N", 0.0085, 0.5734, 0.6708], ["Al", 0.0406, 0.9874, 0.9371], ["N", 0.1884, 0.2474, 0.4914], ["Al", 0.0344, 0.3204, 0.4932], ["Al", 0.671, 0.6043, 0.5084], ["N", 0.4793, 0.4339, 0.8341], ["N", 0.4017, 0.8338, 0.7162], ["N", 0.6335, 0.2259, 0.7199], ["Al", 0.0026, 0.5025, 0.6192], ["N", 0.258, 0.4689, 0.6616], ["N", 0.4147, 0.3319, 0.4841], ["Al", 0.3144, 0.4039, 0.8248], ["Al", 0.6153, 0.5676, 0.7342], ["N", 0.5739, 0.8412, 0.6476], ["Al", 0.5231, 0.6705, 0.9294], ["Al", 0.5368, 0.239, 0.6048], ["N", 0.7937, 0.1869, 0.9006], ["Al", 0.8443, 0.0655, 0.8707], ["N", 0.7352, 0.3215, 0.8226], ["N", 0.536, 0.5362, 0.5357], ["N", 0.4138, 0.8596, 0.4526], ["N", 0.31, 0.5084, 0.7832], ["Al", 0.5748, 0.3066, 0.8353], ["N", 0.4901, 0.5259, 0.9137], ["Al", 0.8097, 0.3585, 0.5002], ["Al", 0.9613, 0.3265, 0.5641], ["Al", 0.8747, 0.5879, 0.8796], ["Al", 0.6578, 0.1117, 0.9192], ["N", 0.3998, 0.5878, 0.4622], ["N", 0.3252, 0.9881, 0.5255], ["N", 0.2528, 0.7253, 0.9033], ["N", 0.9273, 0.0688, 0.6086], ["N", 0.2083, 0.852, 0.6572], ["Al", 0.5358, 0.9675, 0.6151], ["Al", 0.8441, 0.2981, 0.8639], ["Al", 0.9412, 0.8037, 0.9073], ["N", 0.0172, 0.6716, 0.8851], ["N", 0.7658, 0.8478, 0.6002], ["N", 0.1288, 0.431, 0.7365], ["N", 0.1692, 0.9056, 0.7424], ["N", 0.0981, 0.5735, 0.4595], ["Al", 0.2135, 0.3735, 0.906], ["N", 0.8636, 0.3269, 0.7534], ["N", 0.9223, 0.3796, 0.4593], ["N", 0.0403, 0.4394, 0.5353], ["Al", 0.6818, 0.5638, 0.6569], ["Al", 0.4267, 0.8865, 0.5569], ["N", 0.6762, 0.1746, 0.9704], ["N", 0.9115, 0.8143, 0.4626], ["Al", 0.5897, 0.0972, 0.7573], ["Al", 0.7887, 0.2774, 0.9461], ["N", 0.1626, 0.6796, 0.9735], ["N", 0.1677, 0.0378, 0.8981], ["Al", 0.7013, 0.792, 0.938], ["N", 0.3819, 0.9224, 0.6083], ["Al", 0.2721, 0.5493, 0.6193], ["Al", 0.226, 0.9457, 0.7931], ["N", 0.3838, 0.1189, 0.847], ["N", 0.9838, 0.7102, 0.527], ["N", 0.9933, 0.8511, 0.9555], ["Al", 0.5861, 0.7969, 0.775], ["Al", 0.6449, 0.4742, 0.5718], ["Si", 0.5371, 0.3123, 0.7454], ["Si", 0.6927, 0.9568, 0.8106], ["N", 0.7785, 0.4963, 0.5304], ["Al", 0.7916, 0.3313, 0.6319], ["N", 0.7784, 0.9838, 0.6815], ["Al", 0.1974, 0.6015, 0.7665], ["Al", 0.9447, 0.0725, 0.5189], ["N", 0.7992, 0.6994, 0.6699], ["Si", 0.8741, 0.8055, 0.512], ["Al", 0.0239, 0.3145, 0.7441], ["N", 0.8776, 0.598, 0.8248], ["Al", 0.0655, 0.1131, 0.5946], ["N", 0.7419, 0.7429, 0.5294], ["Al", 0.4092, 0.6302, 0.5529], ["Al", 0.7317, 0.8513, 0.6521], ["Al", 0.1538, 0.5309, 0.6943], ["N", 0.2936, 0.2423, 0.9221], ["N", 0.7456, 0.0561, 0.774], ["N", 0.5638, 0.9653, 0.5591], ["Al", 0.4262, 0.4798, 0.5002], ["N", 0.9489, 0.9621, 0.8907], ["N", 0.8006, 0.735, 0.8997], ["Al", 0.1416, 0.0559, 0.7159], ["N", 0.4067, 0.3349, 0.7226], ["N", 0.5659, 0.1077, 0.6371], ["N", 0.3383, 0.0479, 0.7771], ["N", 0.6769, 0.3949, 0.9555], ["Al", 0.3126, 0.0036, 0.8804], ["N", 0.8923, 0.8239, 0.7525], ["N", 0.6204, 0.4281, 0.7563], ["Al", 0.0679, 0.9931, 0.8608], ["N", 0.5746, 0.7894, 0.8991], ["N", 0.6459, 0.6082, 0.6069], ["N", 0.0866, 0.0613, 0.5457], ["N", 0.9066, 0.6167, 0.5946], ["Al", 0.4687, 0.0766, 0.5284], ["N", 0.6871, 0.2994, 0.4776], ["N", 0.249, 0.6521, 0.7178], ["Al", 0.6961, 0.8149, 0.866], ["Al", 0.4508, 0.5659, 0.8007], ["Al", 0.2455, 0.8075, 0.7086], ["Al", 0.3085, 0.2282, 0.5984], ["Al", 0.7024, 0.8933, 0.5518], ["Al", 0.4189, 0.6736, 0.7197], ["Al", 0.4298, 0.986, 0.819], ["N", 0.2824, 0.4635, 0.8717], ["Al", 0.4208, 0.1798, 0.898], ["Si", 0.1653, 0.1739, 0.9217], ["Al", 0.5242, 0.6893, 0.6348], ["Si", 0.4165, 0.5235, 0.8712], ["N", 0.5167, 0.0946, 0.4783], ["N", 0.2429, 0.3467, 0.5699], ["N", 0.5213, 0.0383, 0.7121], ["N", 0.7182, 0.9805, 0.8576], ["Al", 0.572, 0.3966, 0.917], ["N", 0.0356, 0.0113, 0.6782], ["N", 0.7697, 0.4456, 0.6759], ["Al", 0.1473, 0.0979, 0.4981]]}, "structure_after_r2scan": {"lattice_angstrom": [[11.771, 0.0, 0.0], [0.0, 11.771, 0.0], [0.0, 0.0, 34.501]], "sites_fractional": [["Al", 0.9683, 0.9446, 0.4368], ["In", 0.2733, 0.2696, 0.4361], ["Al", 0.997, 0.4811, 0.4306], ["In", 0.2681, 0.7792, 0.4154], ["Al", 0.4806, 0.9879, 0.4394], ["In", 0.7732, 0.2739, 0.4242], ["Al", 0.5087, 0.5542, 0.4248], ["In", 0.7487, 0.7362, 0.4252], ["As", 0.1228, 0.3664, 0.3869], ["As", 0.3863, 0.1241, 0.3901], ["As", 0.0981, 0.879, 0.3832], ["As", 0.3886, 0.6389, 0.3743], ["As", 0.6051, 0.3856, 0.3875], ["As", 0.8867, 0.1151, 0.3882], ["As", 0.6186, 0.8851, 0.3888], ["As", 0.8864, 0.6116, 0.3844], ["Al", 0.0011, 0.2426, 0.3439], ["In", 0.249, 0.0066, 0.3429], ["Al", 0.9952, 0.744, 0.3412], ["In", 0.2466, 0.4958, 0.3412], ["Al", 0.4988, 0.2514, 0.3434], ["In", 0.751, 0.0038, 0.3422], ["Al", 0.5129, 0.7638, 0.3398], ["In", 0.7451, 0.4969, 0.3409], ["As", 0.1142, 0.125, 0.2985], ["As", 0.3858, 0.375, 0.2985], ["As", 0.1142, 0.625, 0.2985], ["As", 0.3858, 0.875, 0.2985], ["As", 0.6142, 0.125, 0.2985], ["As", 0.8858, 0.375, 0.2985], ["As", 0.6142, 0.625, 0.2985], ["As", 0.8858, 0.875, 0.2985], ["Al", 0.0, 0.0, 0.2559], ["In", 0.25, 0.25, 0.2559], ["Al", 0.0, 0.5, 0.2559], ["In", 0.25, 0.75, 0.2559], ["Al", 0.5, 0.0, 0.2559], ["In", 0.75, 0.25, 0.2559], ["Al", 0.5, 0.5, 0.2559], ["In", 0.75, 0.75, 0.2559], ["As", 0.1142, 0.375, 0.2132], ["As", 0.3858, 0.125, 0.2132], ["As", 0.1142, 0.875, 0.2132], ["As", 0.3858, 0.625, 0.2132], ["As", 0.6142, 0.375, 0.2132], ["As", 0.8858, 0.125, 0.2132], ["As", 0.6142, 0.875, 0.2132], ["As", 0.8858, 0.625, 0.2132], ["Al", 0.0, 0.25, 0.1706], ["In", 0.25, 0.0, 0.1706], ["Al", 0.0, 0.75, 0.1706], ["In", 0.25, 0.5, 0.1706], ["Al", 0.5, 0.25, 0.1706], ["In", 0.75, 0.0, 0.1706], ["Al", 0.5, 0.75, 0.1706], ["In", 0.75, 0.5, 0.1706], ["As", 0.1142, 0.125, 0.1279], ["As", 0.3858, 0.375, 0.1279], ["As", 0.1142, 0.625, 0.1279], ["As", 0.3858, 0.875, 0.1279], ["As", 0.6142, 0.125, 0.1279], ["As", 0.8858, 0.375, 0.1279], ["As", 0.6142, 0.625, 0.1279], ["As", 0.8858, 0.875, 0.1279], ["Al", 0.0032, 0.9957, 0.0857], ["In", 0.2586, 0.2469, 0.0838], ["Al", 0.9969, 0.4975, 0.0827], ["In", 0.2635, 0.7383, 0.0839], ["Al", 0.4933, 0.0047, 0.085], ["In", 0.7619, 0.2403, 0.0853], ["Al", 0.496, 0.5005, 0.0862], ["In", 0.7593, 0.7434, 0.0832], ["As", 0.1003, 0.3504, 0.0421], ["As", 0.4076, 0.1435, 0.036], ["As", 0.1294, 0.8783, 0.0447], ["As", 0.3791, 0.5968, 0.0379], ["As", 0.6348, 0.3918, 0.0494], ["As", 0.8836, 0.1025, 0.04], ["As", 0.6048, 0.8691, 0.0474], ["As", 0.8978, 0.6263, 0.0337], ["Al", 1.0, 0.2152, 0.994], ["In", 0.231, 0.044, 0.0067], ["Al", 0.0413, 0.7556, 0.9951], ["In", 0.1762, 0.5001, 0.9948], ["Al", 0.603, 0.2805, 0.993], ["In", 0.7129, 0.0046, 0.001], ["Al", 0.5131, 0.7302, 0.0041], ["In", 0.7225, 0.5253, 0.9936], ["Al", 0.7754, 0.9349, 0.7347], ["N", 0.8873, 0.4173, 0.8902], ["Al", 0.8837, 0.0688, 0.6605], ["Al", 0.7772, 0.7286, 0.7211], ["N", 0.5465, 0.9389, 0.793], ["N", 0.502, 0.2086, 0.7861], ["N", 0.9048, 0.1552, 0.8285], ["Al", 0.7978, 0.1954, 0.7905], ["Al", 0.0335, 0.8291, 0.7694], ["Al", 0.2338, 0.6005, 0.4777], ["Al", 0.435, 0.1347, 0.6756], ["Al", 0.7534, 0.6835, 0.5837], ["Al", 0.0434, 0.7097, 0.4755], ["N", 0.1262, 0.5595, 0.5918], ["N", 0.9078, 0.2315, 0.5231], ["N", 0.2869, 0.06, 0.6903], ["N", 0.7711, 0.5854, 0.7453], ["Si", 0.0619, 0.8889, 0.6514], ["N", 0.0963, 0.1088, 0.9658], ["N", 0.9278, 0.3524, 0.6121], ["N", 0.848, 0.9319, 0.5352], ["Al", 0.0638, 0.7158, 0.5739], ["Al", 0.4726, 0.7205, 0.4739], ["N", 0.0114, 0.0437, 0.4721], ["Al", 0.3186, 0.7445, 0.8603], ["N", 0.6549, 0.8225, 0.7297], ["N", 0.428, 0.7803, 0.9618], ["N", 0.0689, 0.9593, 0.81], ["N", 0.205, 0.0863, 0.6073], ["N", 0.5041, 0.6468, 0.7624], ["N", 0.6671, 0.9346, 0.945], ["N", 0.1943, 0.7593, 0.4757], ["Si", 0.3578, 0.1674, 0.8007], ["N", 0.0531, 0.1491, 0.7476], ["N", 0.6281, 0.6691, 0.9714], ["Al", 0.7507, 0.4176, 0.7791], ["N", 0.4101, 0.6393, 0.8432], ["Al", 0.2827, 0.7395, 0.9534], ["N", 0.7948, 0.2, 0.6673], ["Al", 0.538, 0.2379, 0.4774], ["N", 0.4165, 0.192, 0.5602], ["Al", 0.3095, 0.2757, 0.5253], ["N", 0.6991, 0.7861, 0.8109], ["N", 0.4362, 0.019, 0.9139], ["Al", 0.3547, 0.3619, 0.6734], ["Al", 0.2625, 0.3659, 0.7531], ["Si", 0.992, 0.3663, 0.923], ["Al", 0.5336, 0.8709, 0.6986], ["N", 0.1813, 0.8163, 0.5717], ["Al", 0.7506, 0.2998, 0.7074], ["N", 0.2755, 0.5315, 0.5271], ["Al", 0.8576, 0.5351, 0.6977], ["Al", 0.8131, 0.6908, 0.7912], ["Al", 0.9143, 0.5532, 0.5409], ["Al", 0.2707, 0.9901, 0.6429], ["Al", 0.016, 0.1012, 0.7957], ["Al", 0.6633, 0.1061, 0.677], ["N", 0.303, 0.8858, 0.8387], ["Al", 0.1297, 0.6172, 0.9183], ["N", 0.108, 0.463, 0.9344], ["N", 0.077, 0.264, 0.9008], ["Al", 0.3664, 0.981, 0.7282], ["N", 0.5453, 0.262, 0.8873], ["N", 0.6111, 0.644, 0.458], ["Al", 0.0183, 0.6435, 0.8329], ["Al", 0.8863, 0.9175, 0.5901], ["Al", 0.2018, 0.9712, 0.5631], ["N", 0.3702, 0.651, 0.6076], ["N", 0.0978, 0.6978, 0.7924], ["N", 0.6461, 0.3334, 0.6004], ["Al", 0.509, 0.8939, 0.9305], ["Al", 0.3064, 0.8477, 0.4953], ["Al", 0.2768, 0.7863, 0.6116], ["N", 0.9208, 0.3079, 0.9622], ["N", 0.2625, 0.2709, 0.7961], ["N", 0.3957, 0.2542, 0.6395], ["Si", 0.1671, 0.4618, 0.5537], ["N", 0.5335, 0.597, 0.6836], ["N", 0.9861, 0.8111, 0.6197], ["Al", 0.9209, 0.6818, 0.6412], ["N", 0.4169, 0.7549, 0.5249], ["N", 0.9963, 0.5619, 0.6704], ["Al", 0.0368, 0.9773, 0.938], ["N", 0.1771, 0.2419, 0.4912], ["Al", 0.0241, 0.3149, 0.4923], ["Al", 0.6609, 0.5967, 0.5077], ["N", 0.468, 0.4287, 0.8311], ["N", 0.3901, 0.8224, 0.7154], ["N", 0.6196, 0.2131, 0.7182], ["Al", 0.9924, 0.4923, 0.6188], ["N", 0.2467, 0.4591, 0.6606], ["N", 0.4045, 0.3243, 0.4842], ["Al", 0.3046, 0.3946, 0.8243], ["Al", 0.6034, 0.556, 0.7335], ["N", 0.5635, 0.8301, 0.6475], ["Al", 0.5159, 0.6612, 0.9296], ["Al", 0.5258, 0.2291, 0.6045], ["N", 0.7837, 0.1723, 0.9001], ["Al", 0.8415, 0.0538, 0.8699], ["N", 0.7243, 0.3131, 0.821], ["N", 0.5265, 0.5286, 0.5352], ["N", 0.4069, 0.8537, 0.4524], ["N", 0.295, 0.4985, 0.7824], ["Al", 0.564, 0.3024, 0.834], ["N", 0.4844, 0.5187, 0.9121], ["Al", 0.799, 0.3516, 0.4995], ["Al", 0.9514, 0.3182, 0.5633], ["Al", 0.869, 0.5773, 0.8798], ["Al", 0.6593, 0.0854, 0.922], ["N", 0.3916, 0.5805, 0.4617], ["N", 0.3178, 0.9783, 0.5262], ["N", 0.2473, 0.7151, 0.9041], ["N", 0.9187, 0.0557, 0.609], ["N", 0.197, 0.8416, 0.6568], ["Al", 0.5254, 0.9569, 0.6151], ["Al", 0.8316, 0.2859, 0.863], ["Al", 0.9354, 0.7932, 0.9083], ["N", 0.0121, 0.6614, 0.8856], ["N", 0.7553, 0.8368, 0.6001], ["N", 0.1159, 0.4111, 0.7337], ["N", 0.1588, 0.8952, 0.7423], ["N", 0.0895, 0.5672, 0.4597], ["Al", 0.2075, 0.3623, 0.9056], ["N", 0.8509, 0.3133, 0.7516], ["N", 0.9124, 0.3753, 0.4587], ["N", 0.0302, 0.4319, 0.535], ["Al", 0.6705, 0.5527, 0.656], ["Al", 0.4167, 0.8782, 0.5568], ["N", 0.671, 0.1601, 0.9709], ["N", 0.9042, 0.8079, 0.4626], ["Al", 0.5783, 0.0842, 0.7571], ["Al", 0.7794, 0.2642, 0.9457], ["N", 0.1566, 0.6681, 0.9738], ["N", 0.1668, 0.0246, 0.8992], ["Al", 0.6965, 0.7772, 0.9384], ["N", 0.3718, 0.9122, 0.6086], ["Al", 0.2619, 0.5389, 0.6184], ["Al", 0.2173, 0.9345, 0.793], ["N", 0.3777, 0.1091, 0.8464], ["N", 0.9739, 0.7022, 0.5269], ["N", 0.988, 0.8414, 0.9561], ["Al", 0.5762, 0.7842, 0.7754], ["Al", 0.6344, 0.465, 0.571], ["Si", 0.5246, 0.3001, 0.7441], ["Si", 0.6844, 0.9439, 0.8107], ["N", 0.7683, 0.489, 0.5299], ["Al", 0.7812, 0.3207, 0.6313], ["N", 0.7668, 0.9721, 0.6813], ["Al", 0.1903, 0.5989, 0.7667], ["Al", 0.9328, 0.066, 0.5188], ["N", 0.7878, 0.6877, 0.6699], ["Si", 0.8647, 0.7979, 0.5118], ["Al", 0.0107, 0.2983, 0.7425], ["N", 0.8739, 0.5924, 0.825], ["Al", 0.0549, 0.1044, 0.5945], ["N", 0.7325, 0.7352, 0.5291], ["Al", 0.3991, 0.6223, 0.5521], ["Al", 0.7209, 0.8393, 0.6519], ["Al", 0.1416, 0.5176, 0.694], ["N", 0.2901, 0.2312, 0.9212], ["N", 0.7344, 0.0442, 0.7736], ["N", 0.5541, 0.9559, 0.5596], ["Al", 0.4173, 0.4723, 0.4994], ["N", 0.9472, 0.9511, 0.8908], ["N", 0.7958, 0.7226, 0.8999], ["Al", 0.1304, 0.0434, 0.716], ["N", 0.3937, 0.3254, 0.7224], ["N", 0.5545, 0.0973, 0.637], ["N", 0.3296, 0.036, 0.7769], ["N", 0.6676, 0.3817, 0.9556], ["Al", 0.3123, 0.9966, 0.8812], ["N", 0.8814, 0.8116, 0.7526], ["N", 0.6109, 0.4147, 0.7534], ["Al", 0.0712, 0.9707, 0.8622], ["N", 0.5702, 0.7777, 0.8991], ["N", 0.6351, 0.5992, 0.6063], ["N", 0.0761, 0.057, 0.5452], ["N", 0.8952, 0.6058, 0.5943], ["Al", 0.459, 0.0681, 0.5287], ["N", 0.6774, 0.2923, 0.4768], ["N", 0.2373, 0.642, 0.7172], ["Al", 0.6916, 0.8021, 0.8663], ["Al", 0.4358, 0.5579, 0.7995], ["Al", 0.2338, 0.7976, 0.7082], ["Al", 0.2974, 0.2194, 0.5982], ["Al", 0.6926, 0.8845, 0.5518], ["Al", 0.4078, 0.6627, 0.7186], ["Al", 0.4207, 0.9755, 0.8188], ["N", 0.275, 0.4541, 0.8714], ["Al", 0.4202, 0.1736, 0.8967], ["Si", 0.1617, 0.1626, 0.9215], ["Al", 0.5133, 0.679, 0.6342], ["Si", 0.4089, 0.5155, 0.87], ["N", 0.5081, 0.0874, 0.479], ["N", 0.2344, 0.3409, 0.57], ["N", 0.5106, 0.0253, 0.7118], ["N", 0.7172, 0.9649, 0.8571], ["Al", 0.565, 0.3895, 0.9167], ["N", 0.0245, 0.999, 0.6782], ["N", 0.7584, 0.4344, 0.6748], ["Al", 0.1339, 0.0935, 0.4973]]}, "definitions": "The barrier for holes is the channel's valence edge less the insulator's, and that for electrons is the insulator's conduction edge less the channel's. By our own rule, the glass's valence edge passes over one filled level for every 20 anions, which in oxides usually puts it 0.2 to 0.7 eV under the highest, and with nitrogen can put it further. Its conduction edge passes over up to as many empty levels that are spread over fewer than ten atoms.", "run_times": ["r²SCAN and HSE06 on the channel's crystal in our DFT code (8 atoms): 322 s on 16 vCPUs (Intel Xeon).", "melt, quench and vibrations of the glass with PET-MAD, 6 runs (132 atoms): 1,127 to 1,235 s each on 4 vCPUs (Intel Xeon).", "r²SCAN relaxation of the glass in our DFT code, 6 runs (132 atoms): 92 to 486 s each on 16 vCPUs (AMD EPYC, Intel Xeon).", "levels of the glass in our DFT code, once with HSE06 and twice with dielectric-dependent PBE0, 6 runs (132 atoms): 131 to 229 s each on 16 vCPUs (AMD EPYC, Intel Xeon).", "melt and quench of the insulator on the channel with PET-MAD, 10 runs (289 atoms): 1,170 to 1,772 s each on 16 vCPUs (AMD EPYC, Intel Xeon).", "r²SCAN relaxation of the stack in our DFT code, 10 runs (289 atoms): 226 to 484 s each on 16 vCPUs (Intel Xeon)."]}